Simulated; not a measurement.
{"formula": "Ca3La2YTe6", "space_group": "C2/m", "property": "electric field gradients and quadrupole couplings", "method": {"name": "r²SCAN+rVV10", "program": "dft", "known_error": "In our tests on 74 crystals, 83 quadrupole couplings of various elements lay typically 10% from the measured ones, and within 25% four times in five, though small ones can be far off."}, "notes": ["Spin–orbit coupling is left out, which can move the gradients at and beside Te. In our tests it moved some heavy elements' by next to nothing, and Bi's in Bi₂Se₃ by over half."], "caution": "Some of these results are doubtful; see the notes after them.", "values": {"sites": null}, "structure": {"cell": {"a": 19.628, "b": 4.451, "c": 9.026, "beta": 104.3}, "sites": [["Ca", "2a", 0, 0, 0], ["Ca", "4i", 0.3311, 0, 0.6652], ["La", "4i", 0.3313, 0, 0.1615], ["Y", "2c", 0, 0, 0.5], ["Te", "4i", 0.1624, 0, 0.0921], ["Te", "4i", 0.1639, 0, 0.5753], ["Te", "4i", 0.4975, 0, 0.7426]], "relaxed_in": "r²SCAN+rVV10", "starting_structure": "a calculated one from the Alexandria database"}, "ground_state": {"method": "r²SCAN+rVV10", "program": "dft", "energy_above_hull_meV_per_atom": 41, "magnetic_order": "none"}, "notes_on_the_results": {"notes": ["The gradients are for atoms at rest. Vzz is the tensor's principal value of largest size, in 10²¹ V/m², and η its asymmetry. C_Q is the size of eQVzz/h, for ¹³⁹La, which has spin 7/2 and Q = +206 mb (Stone, IAEA, INDC(NDS)-0833, 2021). A site's number counts its element's sites in the structure's order. None is given as a value, since a gradient at La didn't settle.", "The gradient at La didn't settle, since its Vzz of about −0.63 changes by 0.16 on a coarser mesh of k-points.", "Vzz at other sites: Ca1 −1.30, Ca2 +0.64, Y −0.79, Te1 +0.76, Te2 +4.27, Te3 −4.46.", "At another element's site that isn't called unsure, a coarser mesh of k-points may change the gradient by up to a quarter, or by 0.04 × 10²¹ V/m² where it is small."]}, "run_times": {"this_property": ["r²SCAN+rVV10 single point with electric field gradients, 2 runs (12 atoms): 21 s (525 k-points) and 27 s (270 k-points) on 16 vCPUs."]}}